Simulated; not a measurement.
{"formula": "ZrPd2Al5", "space_group": "I4/mmm", "property": "Bader charges", "method": {"name": "r²SCAN, with Bader's analysis of the density", "program": "our DFT code", "known_error": "In our tests on over 100 crystals, our DFT code's and VASP's mean charges of an element differed by 0.01 e in the median, and by about 0.3 e at most, in perchlorates, where our DFT code's match a calculation with all the electrons."}, "notes": ["Sites are numbered by element in the order of the structure's list, and are given only where an element's atoms differ by 0.05 e or more.", "A Bader charge is not an oxidation state: in a salt it's usually smaller, and in an alloy it also counts how the atoms share the space.", "Our own script averages the atoms' charges, and gives any maximum of the density on a bond between two like atoms of a non-metal or metalloid to those atoms.", "Electrons between the atoms, as in an electride, count as an atom's unless the density has a maximum there."], "values": {"mean_charges_e": {"Zr": 0.86, "Pd": -2.09, "Al": 0.66}, "charges_of_unlike_sites_e": {"Al1": -0.26, "Al2": 0.89}, "mean_basin_volumes_Å3": {"Zr": 16.6, "Pd": 23.1, "Al": 12.7}}, "structure": {"cell": {"a": 4.097, "c": 15.036}, "sites": [["Zr", "2a", 0, 0, 0], ["Pd", "4e", 0, 0, 0.2369], ["Al", "2b", 0, 0, 0.5], ["Al", "8g", 0, 0.5, 0.139]], "relaxed_in": "r²SCAN", "starting_structure": "a calculated one, made by putting other elements into a structure from the Materials Project or the Crystallography Open Database and relaxing it with the learned potential PET-OMat"}, "ground_state": {"method": "r²SCAN", "program": "our DFT code", "energy_above_hull_meV_per_atom": 0, "magnetic_order": "none"}, "run_times": {"this_property": ["Our DFT code, r²SCAN single point with Bader charges (8 atoms, 800 k-points): 22 s on 4 vCPUs (AMD EPYC)."]}}